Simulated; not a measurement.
{"material": "monolayer arsenene on Re(0001)", "family": "contacts to monolayer semiconductors", "design": {"channel": "arsenene", "contact": "Re", "face": null}, "system": "monolayer arsenene on Re(0001)", "channel": "arsenene", "contact": "Re", "contact_structure": "hcp", "contact_face": "(0001)", "method": "One unstrained sheet on a slab of the contact, relaxed in r²SCAN+rVV10 by our DFT code, with 0.1 eV of Gaussian smearing, from a structure that the learned potential PET-MAD had chosen and relaxed. The free sheet's HSE06 band edges, with spin–orbit shifts from r²SCAN in VASP, are placed by the electrostatic potential at the sheet's innermost atoms. The values are the cells' weighted mean.", "check_against_measurements": {"summary": "Against published spectra of 18 monolayers on clean conductors (such as those of Bruix et al.), hole barriers were 0.20 eV off (root mean square, and 0.64 at worst), and the change from one channel to another 0.13 eV off, while three monolayer transistors' electron barriers (Xing et al. and Liu et al.) were 0.16 to 0.63 eV under the calculated ones. The change from one contact to another is much less sure: in those spectra it was 0.23 eV off, no better than predicting no change (0.20), and in devices, mostly of thicker flakes that were calculated as one sheet, it was 0.34 eV off against 0.42, a gain that rests on one laboratory's series, with only 5 of 14 large calculated changes measured at half their size or more. One more measured contact gave no result, as its relaxation didn't settle. A later comparison, with one spectrum each of MoSSe, WSSe, PtTe₂, phosphorene, arsenene and PbI₂ (such as that of Sakano et al.), was worse: their hole barriers were 0.38 eV off (0.73 for phosphorene), and a change of channel 0.41 eV, against 0.73 for predicting none. Beyond those, only the dichalcogenides of Mo and W, PtSe₂, InSe and GaSe were compared. The other properties, the metallic compounds and most of the other contacts weren't.", "properties": {"electron barrier": {"bar": "missed, with an error of 0.23 eV in a change of contact in spectra, against 0.20 for predicting no change, though it met the bar in devices and, over all the spectra, for a change of channel", "least_change_taken_as_resolved": "0.45 eV"}, "hole barrier": {"bar": "missed, with an error of 0.23 eV in a change of contact in spectra, against 0.20 for predicting no change, though it met the bar in devices and, over all the spectra, for a change of channel", "least_change_taken_as_resolved": "0.45 eV"}}, "failed": {"a barrier's change between two contacts, against spectra": "an error in a change of 0.23 eV, against a bar of 0.40 and 0.20 for predicting no change, though it beat that against devices"}}, "limits": "This is an ideal, clean and static contact to an undoped sheet, unlike a metal that is evaporated straight onto one. The free sheet's edges are moved rigidly, which leaves out the contact's screening of the gap and the mixing of their states. Barriers read from transistors can be far lower. Only pure Fe, Co and Ni have spin, and no charge density wave is looked for, though a contact's free top layer can relax into one. The sheet can shift one thin slab's work function by up to about 0.3 eV.", "caution": "Some of these results are doubtful; see the notes after them.", "definitions": "The electron barrier is the sheet's conduction edge less the Fermi level, and the hole barrier the Fermi level less its valence edge. The spacing is between the two facing planes of atoms. The work of separation parts the two without letting either relax.", "free_sheet": {"structure": "buckled honeycomb", "lattice_A": [3.559, 3.559], "ionisation_energy_eV": 5.683, "electron_affinity_eV": 3.578}, "values": {"electron_barrier_eV": 0.697, "hole_barrier_eV": 1.407, "work_function_of_slab_underside_eV": 5.125, "vacuum_level_change_on_adding_sheet_eV": -0.723, "rigid_work_of_separation_J_per_m2": 1.767, "spacing_between_outer_planes_A": 2.415}, "cells": [{"contact_thickness": "4 planes", "contact_strains": [-0.012, -0.012], "area_A2": 76.8, "weight": 0.5, "values": {"electron_barrier_eV": 0.718, "hole_barrier_eV": 1.387, "work_function_of_slab_underside_eV": 5.142, "vacuum_level_change_on_adding_sheet_eV": -0.722, "rigid_work_of_separation_J_per_m2": 1.817, "spacing_between_outer_planes_A": 2.41}, "largest_force_eV_per_A": 0.014, "structure_from_learned_potential": {"cell_A": [[-1.78, 9.248, 0.0], [-7.119, -6.165, 0.0], [0.0, 0.0, 24.581]], "symbols": ["As", "As", "As", "As", "As", "As", "As", "As", "As", "As", "As", "As", "As", "As", "Re", "Re", "Re", "Re", "Re", "Re", "Re", "Re", "Re", "Re", "Re", "Re", "Re", "Re", "Re", "Re", "Re", "Re", "Re", "Re", "Re", "Re", "Re", "Re", "Re", "Re", "Re", "Re", "Re", "Re", "Re", "Re", "Re", "Re", "Re", "Re", "Re", "Re", "Re", "Re", "Re", "Re", "Re", "Re", "Re", "Re", "Re", "Re"], "positions_A": [[-8.991, 0.938, 15.995], [-7.152, 1.96, 17.306], [-10.72, 4.197, 15.99], [-8.838, 5.142, 17.31], [-7.036, 4.064, 15.986], [-5.367, 5.059, 17.58], [-9.038, 7.227, 15.987], [-7.133, 8.208, 17.188], [-3.577, 4.1, 16.23], [-1.846, 5.154, 17.581], [-5.338, 7.04, 15.987], [-3.639, 8.258, 17.308], [-7.031, 10.343, 15.974], [-5.307, 11.315, 17.572], [-0.001, -0.004, 13.574], [-0.868, 4.585, 13.636], [-1.801, 2.022, 13.633], [-2.674, -0.508, 13.579], [-3.542, -3.048, 13.637], [-2.634, 6.672, 13.635], [-3.561, 4.108, 13.69], [-4.491, 1.535, 13.631], [-5.34, -1.032, 13.558], [-6.221, -3.6, 13.581], [-6.244, 3.625, 13.632], [-7.127, 1.014, 13.583], [-1.186, -1.028, 11.452], [-2.076, 3.596, 11.452], [-2.966, 1.028, 11.452], [-3.856, -1.541, 11.452], [-4.746, -4.11, 11.452], [-3.856, 5.651, 11.452], [-4.746, 3.082, 11.452], [-5.636, 0.514, 11.452], [-6.526, -2.055, 11.452], [-0.297, 1.541, 11.452], [-7.415, 2.569, 11.452], [-1.186, 6.165, 11.452], [0.0, 0.0, 9.15], [-0.89, 4.624, 9.15], [-1.78, 2.055, 9.15], [-2.67, -0.514, 9.15], [-3.559, -3.082, 9.15], [-2.67, 6.679, 9.15], [-3.559, 4.11, 9.15], [-4.449, 1.541, 9.15], [-5.339, -1.028, 9.15], [-6.229, -3.596, 9.15], [-6.229, 3.596, 9.15], [-7.119, 1.028, 9.15], [-1.186, -1.028, 7.0], [-2.076, 3.596, 7.0], [-2.966, 1.028, 7.0], [-3.856, -1.541, 7.0], [-4.746, -4.11, 7.0], [-3.856, 5.651, 7.0], [-4.746, 3.082, 7.0], [-5.636, 0.514, 7.0], [-6.526, -2.055, 7.0], [-0.297, 1.541, 7.0], [-7.415, 2.569, 7.0], [-1.186, 6.165, 7.0]]}, "structure_after_dft": {"cell_A": [[-1.78, 9.248, 0.0], [-7.119, -6.165, 0.0], [0.0, 0.0, 24.581]], "symbols": ["As", "As", "As", "As", "As", "As", "As", "As", "As", "As", "As", "As", "As", "As", "Re", "Re", "Re", "Re", "Re", "Re", "Re", "Re", "Re", "Re", "Re", "Re", "Re", "Re", "Re", "Re", "Re", "Re", "Re", "Re", "Re", "Re", "Re", "Re", "Re", "Re", "Re", "Re", "Re", "Re", "Re", "Re", "Re", "Re", "Re", "Re", "Re", "Re", "Re", "Re", "Re", "Re", "Re", "Re", "Re", "Re", "Re", "Re"], "positions_A": [[-9.016, 0.943, 15.962], [-7.144, 1.943, 17.27], [-10.698, 4.242, 15.958], [-8.802, 5.171, 17.271], [-7.0, 4.051, 15.958], [-5.338, 5.077, 17.551], [-9.014, 7.27, 15.963], [-7.125, 8.217, 17.239], [-3.565, 4.106, 16.173], [-1.839, 5.155, 17.552], [-5.36, 7.053, 15.964], [-3.65, 8.287, 17.272], [-7.001, 10.325, 15.959], [-5.3, 11.333, 17.548], [-0.0, -0.0, 13.552], [-0.863, 4.587, 13.593], [-1.791, 2.034, 13.593], [-2.672, -0.496, 13.566], [-3.542, -3.041, 13.593], [-2.646, 6.68, 13.593], [-3.56, 4.11, 13.61], [-4.494, 1.536, 13.593], [-5.339, -1.028, 13.551], [-6.212, -3.603, 13.566], [-6.242, 3.616, 13.593], [-7.133, 1.016, 13.566], [-1.186, -1.028, 11.477], [-2.076, 3.596, 11.477], [-2.966, 1.028, 11.477], [-3.856, -1.541, 11.477], [-4.746, -4.11, 11.477], [-3.856, 5.651, 11.477], [-4.746, 3.082, 11.477], [-5.636, 0.514, 11.477], [-6.526, -2.055, 11.477], [-0.297, 1.541, 11.477], [-7.415, 2.569, 11.477], [-1.186, 6.165, 11.477], [0.0, 0.0, 9.13], [-0.89, 4.624, 9.13], [-1.78, 2.055, 9.13], [-2.67, -0.514, 9.13], [-3.559, -3.082, 9.13], [-2.67, 6.679, 9.13], [-3.559, 4.11, 9.13], [-4.449, 1.541, 9.13], [-5.339, -1.028, 9.13], [-6.229, -3.596, 9.13], [-6.229, 3.596, 9.13], [-7.119, 1.028, 9.13], [-1.186, -1.028, 7.033], [-2.076, 3.596, 7.033], [-2.966, 1.028, 7.033], [-3.856, -1.541, 7.033], [-4.746, -4.11, 7.033], [-3.856, 5.651, 7.033], [-4.746, 3.082, 7.033], [-5.636, 0.514, 7.033], [-6.526, -2.055, 7.033], [-0.297, 1.541, 7.033], [-7.415, 2.569, 7.033], [-1.186, 6.165, 7.033]]}}, {"contact_thickness": "5 planes", "contact_strains": [-0.012, -0.012], "area_A2": 76.8, "weight": 0.5, "values": {"electron_barrier_eV": 0.677, "hole_barrier_eV": 1.428, "work_function_of_slab_underside_eV": 5.108, "vacuum_level_change_on_adding_sheet_eV": -0.725, "rigid_work_of_separation_J_per_m2": 1.716, "spacing_between_outer_planes_A": 2.419}, "largest_force_eV_per_A": 0.011, "structure_from_learned_potential": {"cell_A": [[-1.78, 9.248, 0.0], [-7.119, -6.165, 0.0], [0.0, 0.0, 26.844]], "symbols": ["As", "As", "As", "As", "As", "As", "As", "As", "As", "As", "As", "As", "As", "As", "Re", "Re", "Re", "Re", "Re", "Re", "Re", "Re", "Re", "Re", "Re", "Re", "Re", "Re", "Re", "Re", "Re", "Re", "Re", "Re", "Re", "Re", "Re", "Re", "Re", "Re", "Re", "Re", "Re", "Re", "Re", "Re", "Re", "Re", "Re", "Re", "Re", "Re", "Re", "Re", "Re", "Re", "Re", "Re", "Re", "Re", "Re", "Re", "Re", "Re", "Re", "Re", "Re", "Re", "Re", "Re", "Re", "Re", "Re", "Re"], "positions_A": [[-7.264, 5.168, 18.247], [-5.358, 6.15, 19.445], [-8.997, 8.122, 18.258], [-7.156, 9.146, 19.564], [-5.256, 8.283, 18.228], [-3.531, 9.252, 19.829], [-7.042, 11.25, 18.244], [-5.372, 12.248, 19.839], [-1.823, 8.3, 18.247], [0.057, 9.248, 19.57], [-3.581, 11.287, 18.49], [-1.852, 12.34, 19.844], [-5.341, 14.226, 18.247], [-3.642, 15.445, 19.57], [-0.023, -0.033, 15.889], [-0.853, 4.616, 15.892], [-1.782, 2.052, 15.948], [-2.711, -0.519, 15.885], [-3.561, -3.088, 15.812], [-2.675, 6.682, 15.833], [-3.542, 4.144, 15.893], [-4.465, 1.571, 15.888], [-5.347, -1.04, 15.836], [-6.208, -3.635, 15.892], [-6.222, 3.593, 15.835], [-7.12, 1.023, 15.83], [-1.186, -1.028, 13.704], [-2.076, 3.596, 13.704], [-2.966, 1.028, 13.704], [-3.856, -1.541, 13.704], [-4.746, -4.11, 13.704], [-3.856, 5.651, 13.704], [-4.746, 3.082, 13.704], [-5.636, 0.514, 13.704], [-6.526, -2.055, 13.704], [-0.297, 1.541, 13.704], [-7.415, 2.569, 13.704], [-1.186, 6.165, 13.704], [0.0, 0.0, 11.431], [-0.89, 4.624, 11.431], [-1.78, 2.055, 11.431], [-2.67, -0.514, 11.431], [-3.559, -3.082, 11.431], [-2.67, 6.679, 11.431], [-3.559, 4.11, 11.431], [-4.449, 1.541, 11.431], [-5.339, -1.028, 11.431], [-6.229, -3.596, 11.431], [-6.229, 3.596, 11.431], [-7.119, 1.028, 11.431], [-1.186, -1.028, 9.152], [-2.076, 3.596, 9.152], [-2.966, 1.028, 9.152], [-3.856, -1.541, 9.152], [-4.746, -4.11, 9.152], [-3.856, 5.651, 9.152], [-4.746, 3.082, 9.152], [-5.636, 0.514, 9.152], [-6.526, -2.055, 9.152], [-0.297, 1.541, 9.152], [-7.415, 2.569, 9.152], [-1.186, 6.165, 9.152], [0.0, 0.0, 7.0], [-0.89, 4.624, 7.0], [-1.78, 2.055, 7.0], [-2.67, -0.514, 7.0], [-3.559, -3.082, 7.0], [-2.67, 6.679, 7.0], [-3.559, 4.11, 7.0], [-4.449, 1.541, 7.0], [-5.339, -1.028, 7.0], [-6.229, -3.596, 7.0], [-6.229, 3.596, 7.0], [-7.119, 1.028, 7.0]]}, "structure_after_dft": {"cell_A": [[-1.78, 9.248, 0.0], [-7.119, -6.165, 0.0], [0.0, 0.0, 26.844]], "symbols": ["As", "As", "As", "As", "As", "As", "As", "As", "As", "As", "As", "As", "As", "As", "Re", "Re", "Re", "Re", "Re", "Re", "Re", "Re", "Re", "Re", "Re", "Re", "Re", "Re", "Re", "Re", "Re", "Re", "Re", "Re", "Re", "Re", "Re", "Re", "Re", "Re", "Re", "Re", "Re", "Re", "Re", "Re", "Re", "Re", "Re", "Re", "Re", "Re", "Re", "Re", "Re", "Re", "Re", "Re", "Re", "Re", "Re", "Re", "Re", "Re", "Re", "Re", "Re", "Re", "Re", "Re", "Re", "Re", "Re", "Re"], "positions_A": [[-7.24, 5.194, 18.229], [-5.352, 6.155, 19.481], [-9.024, 8.126, 18.24], [-7.164, 9.139, 19.543], [-5.243, 8.268, 18.22], [-3.541, 9.275, 19.816], [-7.008, 11.238, 18.231], [-5.334, 12.272, 19.822], [-1.809, 8.344, 18.23], [0.086, 9.258, 19.546], [-3.572, 11.293, 18.447], [-1.844, 12.326, 19.824], [-5.355, 14.244, 18.232], [-3.643, 15.478, 19.549], [-0.015, -0.028, 15.86], [-0.857, 4.626, 15.861], [-1.782, 2.055, 15.882], [-2.725, -0.521, 15.856], [-3.559, -3.082, 15.802], [-2.675, 6.699, 15.821], [-3.537, 4.162, 15.857], [-4.468, 1.567, 15.86], [-5.353, -1.044, 15.822], [-6.196, -3.642, 15.857], [-6.209, 3.592, 15.822], [-7.119, 1.028, 15.808], [-1.186, -1.028, 13.702], [-2.076, 3.596, 13.702], [-2.966, 1.028, 13.702], [-3.856, -1.541, 13.702], [-4.746, -4.11, 13.702], [-3.856, 5.651, 13.702], [-4.746, 3.082, 13.702], [-5.636, 0.514, 13.702], [-6.526, -2.055, 13.702], [-0.297, 1.541, 13.702], [-7.415, 2.569, 13.702], [-1.186, 6.165, 13.702], [0.0, 0.0, 11.429], [-0.89, 4.624, 11.429], [-1.78, 2.055, 11.429], [-2.67, -0.514, 11.429], [-3.559, -3.082, 11.429], [-2.67, 6.679, 11.429], [-3.559, 4.11, 11.429], [-4.449, 1.541, 11.429], [-5.339, -1.028, 11.429], [-6.229, -3.596, 11.429], [-6.229, 3.596, 11.429], [-7.119, 1.028, 11.429], [-1.186, -1.028, 9.16], [-2.076, 3.596, 9.16], [-2.966, 1.028, 9.16], [-3.856, -1.541, 9.16], [-4.746, -4.11, 9.16], [-3.856, 5.651, 9.16], [-4.746, 3.082, 9.16], [-5.636, 0.514, 9.16], [-6.526, -2.055, 9.16], [-0.297, 1.541, 9.16], [-7.415, 2.569, 9.16], [-1.186, 6.165, 9.16], [0.0, 0.0, 7.027], [-0.89, 4.624, 7.027], [-1.78, 2.055, 7.027], [-2.67, -0.514, 7.027], [-3.559, -3.082, 7.027], [-2.67, 6.679, 7.027], [-3.559, 4.11, 7.027], [-4.449, 1.541, 7.027], [-5.339, -1.028, 7.027], [-6.229, -3.596, 7.027], [-6.229, 3.596, 7.027], [-7.119, 1.028, 7.027]]}}], "notes_on_the_results": {"notes": ["the sheet is chemically bound, by over 1 J/m², so mixed states may lie in its gap, and the barriers only say where the free sheet's edges would lie"]}, "run_times": ["starting structure from the learned potential PET-MAD, 2 runs (62 to 74 atoms): 39 to 40 s each on 16 vCPUs (Intel Xeon).", "r²SCAN+rVV10 relaxation in our DFT code, 2 runs (62 to 74 atoms): 460 to 703 s each on 16 vCPUs (Intel Xeon).", "r²SCAN+rVV10 single point in our DFT code (62 atoms): 301 s on 16 vCPUs (Intel Xeon).", "r²SCAN+rVV10 single points on the whole and its two parts in our DFT code, 2 runs (62 to 74 atoms): 93 to 252 s each on 16 vCPUs (AMD EPYC, Intel Xeon).", "r²SCAN+rVV10 single point in our DFT code (74 atoms): 172 s on 60 vCPUs (AMD EPYC)."]}